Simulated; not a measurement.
{"title": "Selective deposition: MoCl₅ [molybdenum pentachloride] on a layer of the inhibitor SiMe₂(nBu)(NMe₂) [butyl(dimethylamino)dimethylsilane] on bare W(110)", "layer": {"each_molecule_binds_by": "SiMe₂(nBu)(NMe₂) → SiC₈H₂₀N* + ½ H₂", "molecules_in_the_full_cell": 3, "molecules_per_nm2": 2.0, "note": "The layer is taken as given here, whether or not it would form and last at a process's temperature."}, "notation": "A star marks what is bound to the surface, and an inhibitor's group is written as its formula in square brackets.", "series": [{"series": "Selective deposition: MoCl₅ [molybdenum pentachloride] on a layer of SiMe₂(nBu)(NMe₂) [butyl(dimethylamino)dimethylsilane] on each surface", "what_changes": "the surface"}, {"series": "Selective deposition: each precursor on a layer of SiMe₂(nBu)(NMe₂) [butyl(dimethylamino)dimethylsilane] on bare W(110)", "what_changes": "the precursor"}, {"series": "Selective deposition: MoCl₅ [molybdenum pentachloride] on a layer of each inhibitor on bare W(110)", "what_changes": "the inhibitor"}], "method": {"slab": "The slab was cut from the bulk crystal, with 4 atomic layers. The lowest 2 are held at the bulk's places. Its pattern was then repeated in a wider cell. Learned potentials proposed the layer's packing. For this record DFT relaxed all but the 42 held atoms of the slab's 174 (W₈₄Si₃C₂₄H₆₀N₃), in a periodic cell of 12.94 by 12.94 Å at 118° (1.48 nm²) that is 27.5 Å high. Those atoms and that height are the full layer's.", "dft": "Plane-wave PAW DFT, with a cutoff of 510 eV (around which the plane waves fade out), a 2×2 mesh of k-points shifted from Γ by 0.5 and 0.5 of a step, Gaussian smearing of 0.2 eV and a dipole correction. Each gas is one molecule in a box, at the same cutoff. Structures were converged on r²SCAN+rVV10's own forces, to 0.05 eV/Å, or at worst 0.1, unless a doubt says otherwise, by our optimiser, in which a learned potential only chooses the next point. Each energy is then a single point with a search for lower electronic states, magnetic ones included. The values in optB88-vdW and rev-vdW-DF2 are such single points on r²SCAN+rVV10's structures, and not those methods' own minima or saddles.", "search": "The structures were proposed by the potential PET-MAD (PET-MAD-S 1.6, learned from r²SCAN without spin), with D3(BJ) added. For binding, the whole precursor was dropped on the layer from up to 32 starts, and the lowest were briefly annealed with the layer. A reaction's own start counts as bound too, unless the potential's way in to it has a hump that would hinder it. A lower start behind such a hump is noted, or listed as a reaction if it binds by over 1.8 eV. Each search's energies count from the lowest, in DFT, of a few forms of the layer alone, among them any lower one that it had itself made. These reactions were searched, unless a note says otherwise: the sort that is fastest on the clean face and up to two others, at the roomiest places that the layer leaves, and the likeliest of a few sorts of attack on the inhibitor. For each, the precursor was lowered into the layer from up to 32 starts, held with its bonds half made, and annealed. The lowest structures were climbed to saddles, or scanned along those bonds. Where the top was low, the precursor was also drawn back out by stages, to look for a higher point on its way in. DFT then converged the best path's top and its products, but didn't follow the path between them. A saddle has a negative curvature in DFT along the reacting bonds, and may have soft unstable motions besides. Where none was reached, the top is a structure that springs held, without the springs' energy, which can lie above or below the true saddle. Where the way in has a top too, the values are for the one whose free energy at 500 K is estimated to be higher, and each rate takes whichever is higher by its own method and temperature. A second learned potential also annealed some of the best structures, and its structure is used where DFT found that clearly lower. A lower pose or path, or another reaction altogether, may exist.", "warnings": "The optimiser's points go through the program's interface for dynamics, which can warn of a trajectory's energy whenever the search jumps to an unrelated structure. A real change of electronic state at a given structure shows against its single point, and is then listed as a doubt.", "states": "All of these are r²SCAN+rVV10's, unless a key names another method. An atom's number is its place in the cell, and a bonded neighbour is any atom within about 1.3 times the sum of the covalent radii, which at a saddle can be a mere contact. Energies count from the surface before the step, with any arriving gas far away. Atoms' moments are Hirshfeld's. The dipole is the whole cell's, and is positive where its positive end is on top. The room above a site is the mean distance to the inhibitors' nearest heavy atom from points 1.5, 3 and 4.5 Å above it, each counted up to 6 Å. Positions are those of the precursor and the atoms that hold it, with the vacuum along +z.", "rates": "Rates are by transition-state theory, from each named method's energies on r²SCAN+rVV10's structures, with a value for each temperature. The spread is the range of the methods' logarithms. rev-vdW-DF2 and optB88-vdW are close kin, so their agreement shows little. Gases are ideal, with their translation, rigid rotation, symmetry number and spin. Vibrations from the clean face are r²SCAN+rVV10's harmonic ones for the same sort of state without the inhibitor, so they leave out any entropy that crowding takes. Estimated vibrations come from a rule of ours, which turns a gas's rigid motions into soft vibrations and is fitted to calculated ones, so their prefactors are only typical ones. On 919 calculated states, most of them outside that fit, it misses the free energy's thermal part by 12% on average (about 13-fold in a rate at 280 °C), and by far more with bulky ligands, so it's shifted to match a like calculated state where there is one. Every site is taken to cover 0.2 nm², to match the calculated one, to ignore its neighbours and to trap each molecule that strikes it while it's empty. Desorption follows from that by detailed balance. “At once” marks a constant over kT/h, about 10¹³ s⁻¹, where this theory fails and no spread is given. A reaction's rate is how fast an unreacted site is converted for good, if that were its only reaction. A product can fall back until its by-product leaves, or until a further step uses it up, which is assumed to take a second. Only the time that a site spends unreacted is counted, so a rate can exceed that step's. The rate includes the wait for a molecule, so it can't exceed the collisions, and methods that all reach that limit may still differ on the barrier. Tunnelling, other conformers and a weakly bound molecule's free gliding are left out, so the spread isn't the whole error. These are single steps on an ideal face, and not rates of growth."}, "known_errors": ["This method's transition states missed our check against measurements: r²SCAN+rVV10 put 18 of 19, mostly of small molecules on silicon and metals, lower against the gas than experiments do, and was off by 0.38 eV on average (76% of their mean size, or 3.7 decades in a rate at 250 °C), and rev-vdW-DF2 by 0.30 eV (59%). A second check judged r²SCAN+rVV10's mean errors by pass marks that we fixed beforehand. Its measurements are mostly of small molecules, and its desorptions mostly of weakly bound ones, near 200 K. The 55 free-energy barriers to desorption from metals were 22% off, mostly too high, which passes, but is no better than guessing one value for all (rev-vdW-DF2 was 30% off, mostly too low, and misses). Without Au and Ag r²SCAN+rVV10's error is 32%, which would miss. The 31 on bare oxides and graphite were 18% off, which passes (rev-vdW-DF2 was 29% off, and misses). The 20 prefactors of desorption were 1.5 decades off, mostly too high, which only just passes, but is no better than guessing one value for all. The 16 free-energy barriers to a first reaction on metals were 26% off, mostly too low, which misses (rev-vdW-DF2 was 26% off, mostly too low, and misses). The 14 free-energy barriers to a layer's decomposition on metals were 51% off, mostly too high, which misses, and is no better than guessing one value for all (rev-vdW-DF2 was 50% off, and misses). The worst was four times too high, in a perfect layer that left its fragments no free site, and 3 more layers gave no value. The 10 chances that a precursor reacts at a collision were 4.2 decades off, too high in 8, which misses, and is no better than guessing one value for all (rev-vdW-DF2 was 4.0 decades off, too high in 8, and misses). About half of those references are our estimates from the dose that saturates a face, whereas the calculation is for its best site. The 12 chances that H₂ or CH₄ reacts at a collision with a metal were 1.6 decades off, too high in 12, which passes (rev-vdW-DF2 was 1.0 decades off, too high in 10, and passes). The 43 full layers' densities were 27% off, which misses. On metals the outcome was right for 42 of 43 molecules that react on heating, and 18 of 27 that leave whole, which misses. Another 5 of its slowest cases hadn't ended. No rate was checked for a precursor of Mo, Ru or Hf, on a native oxide, or for any precursor on a layer.", "The layer is one packing in a small periodic cell, on an ideal slab, and a missing molecule repeats in every cell. A real layer has a range of gaps, and boundaries and dirt, and can spread aside to make room. A co-reactant can also change it, as by hydrolysing a silane's remaining ligands. So these numbers don't say whether a real film grows. No barrier in a layer has been checked against a measurement.", "Forty cases on layers were searched again, from another seed and with twice the effort. In r²SCAN+rVV10, 76 bound states moved by 0.06 eV on average (5% of the binding), and three were lower by 0.2 to 0.9 eV. 126 reactions' tops moved by 0.15 eV (13% of their mean distance from the gas's level): 12 were lower by 0.2 to 1.3 eV, and 14 higher by 0.2 to 1.0. So the fastest rate at 250 °C moved over a hundredfold on 17 of 75 faces. Both searches share their potentials and their rules for sites, and can miss the same path.", "Outside the rates, energies are electronic ones, extrapolated to no smearing, with no zero-point, thermal or entropy terms and no spin–orbit coupling. They hold for this slab and coverage, and the slab's size wasn't varied for this case.", "These are calculated steps on ideal slabs, and no forecast of whether or where a film grows, even where the methods agree. A rule that we built on such steps called 22 of 50 published cases of selective deposition rightly (44%), where always saying “no selectivity” gets 25."], "on_the_full_layer": {"the_layer_alone": {"room_above_the_roomiest_site_Å": 2.6, "work_function_eV": 2.85, "dipole_e_Å": 1.8}, "binding": {"doubts": ["Some of these results are doubtful; see the notes after them."], "value": {"quantity": "adsorption energy of the whole precursor, which is negative where it binds", "eV": {"r²SCAN+rVV10": -5.84, "optB88-vdW": -5.31, "rev-vdW-DF2": -5.28}, "agreement": "The slab's 3 methods with dispersion agree on the sign, and span 0.56 eV, or 10% of r²SCAN+rVV10's value."}, "held_by": "bonding of its Mo to the face's W and bonding of its Cl to the face's W", "shortest_distances_Å": {"its Cl to the face's W": 2.43, "its Mo to the face's W": 2.63}, "height_of_its_Mo_above_the_undisturbed_layer's_highest_heavy_atom_Å": -5.3, "bader_charge_of_the_bound_molecule_e": -2.02, "notes": ["In optB88-vdW the atoms' moments differ much from r²SCAN+rVV10's in the bound precursor.", "In rev-vdW-DF2 the atoms' moments differ much from r²SCAN+rVV10's in the bound precursor."], "notes_on_the_results": {"doubts": ["The search moved inhibitors by up to 3.4 Å across the face, and the energies include that. No barrier to those moves was calculated, so the layer may block more than this shows."]}}, "reactions": [{"sort": "scission of its Mo–Cl bond", "equation": "MoCl₅ → MoCl₄* + Cl*", "outcome": "Its products didn't keep their bonds as DFT relaxed them."}], "not_searched": ["No further reaction was searched, since in the learned potential the precursor reacts freely with the face itself."], "note_on_the_rates": "The bound precursor hardly leaves at these temperatures, so its metal is taken up however slowly it then reacts.", "rates": {"celsius": [250, 400, 550], "gas_pressure_Pa": 10, "log10_collisions_with_a_site_per_second": [4.1, 4.1, 4.0], "the_whole_molecule": {"vibrations": "estimated", "entropy_of_adsorption_J_per_mol_K_at_400_C_and_1_bar": -207, "desorption": {"log10_prefactor_per_second_at_400_C": 18.7, "arrhenius_activation_energy_eV_at_400_C": {"r²SCAN+rVV10": 5.76, "rev-vdW-DF2": 5.2, "optB88-vdW": 5.23}, "log10_rate_constant_per_second": {"r²SCAN+rVV10": [-36.9, -24.5, -16.6], "rev-vdW-DF2": [-31.4, -20.2, -13.1], "optB88-vdW": [-31.8, -20.5, -13.4], "spread": [5.5, 4.3, 3.5]}}, "log10_share_of_sites_taken_if_it_did_not_react": {"r²SCAN+rVV10": [0.0, 0.0, 0.0], "rev-vdW-DF2": [0.0, 0.0, 0.0], "optB88-vdW": [0.0, 0.0, 0.0], "spread": [0.0, 0.0, 0.0]}}}, "notes_on_the_results": {"doubts": ["No reaction with lasting products was found, which doesn't show that there is none."]}}, "on_the_layer_with_one_molecule_missing": {"the_layer_alone": {"room_above_the_roomiest_site_Å": 3.2, "work_function_eV": 3.24, "dipole_e_Å": 1.48}, "binding": {"value": {"quantity": "adsorption energy of the whole precursor, which is negative where it binds", "eV": {"r²SCAN+rVV10": -6.71, "optB88-vdW": -6.21, "rev-vdW-DF2": -6.2}, "agreement": "The slab's 3 methods with dispersion agree on the sign, and span 0.51 eV, or 8% of r²SCAN+rVV10's value."}, "held_by": "bonding of its Mo to the face's W and bonding of its Cl to the face's W", "shortest_distances_Å": {"its Cl to the face's W": 2.48, "its Mo to the face's W": 2.55}, "height_of_its_Mo_above_the_undisturbed_layer's_highest_heavy_atom_Å": -2.9, "bader_charge_of_the_bound_molecule_e": -2.03, "notes": ["In optB88-vdW the atoms' moments differ much from r²SCAN+rVV10's in the bound precursor.", "In rev-vdW-DF2 the atoms' moments differ much from r²SCAN+rVV10's in the bound precursor."]}, "reactions": [{"sort": "scission of its Mo–Cl bond", "equation": "MoCl₅ → MoCl₄* + Cl*, where the product has changes beyond this equation (2 more Cl parted from the Mo)"}], "not_searched": ["No further reaction was searched, since in the learned potential the precursor reacts freely with the face itself."], "note_on_the_rates": "The bound precursor hardly leaves at these temperatures, so its metal is taken up however slowly it then reacts.", "rates": {"celsius": [250, 400, 550], "gas_pressure_Pa": 10, "log10_collisions_with_a_site_per_second": [4.1, 4.1, 4.0], "the_whole_molecule": {"vibrations": "estimated", "entropy_of_adsorption_J_per_mol_K_at_400_C_and_1_bar": -207, "desorption": {"log10_prefactor_per_second_at_400_C": 18.7, "arrhenius_activation_energy_eV_at_400_C": {"r²SCAN+rVV10": 6.63, "rev-vdW-DF2": 6.12, "optB88-vdW": 6.13}, "log10_rate_constant_per_second": {"r²SCAN+rVV10": [-45.2, -30.9, -21.9], "rev-vdW-DF2": [-40.3, -27.1, -18.8], "optB88-vdW": [-40.4, -27.2, -18.9], "spread": [4.9, 3.8, 3.1]}}, "log10_share_of_sites_taken_if_it_did_not_react": {"r²SCAN+rVV10": [0.0, 0.0, 0.0], "rev-vdW-DF2": [0.0, 0.0, 0.0], "optB88-vdW": [0.0, 0.0, 0.0], "spread": [0.0, 0.0, 0.0]}}, "reactions": [{"equation": "MoCl₅ → MoCl₄* + Cl*, where the product has changes beyond this equation (2 more Cl parted from the Mo)"}]}}, "run_times": ["annealing of the layer with the learned potential PET-MAD and D3(BJ), 2 runs (144 to 174 atoms): 486 to 1,138 s each on 16 vCPUs (AMD EPYC).", "search for the precursor's poses on the layer with the learned potential PET-MAD and D3(BJ), 2 runs (150 to 180 atoms): 951 to 1,108 s each on 16 vCPUs (AMD EPYC).", "search for the precursor's reaction in the layer with the learned potential PET-MAD and D3(BJ), 2 runs (150 to 180 atoms): 2,691 to 4,278 s each on 16 vCPUs (AMD EPYC).", "r²SCAN+rVV10 relaxation of a molecule in the DFT code, with the learned potential PET-MAD choosing the steps (6 atoms): 102 s on 8 vCPUs (AMD EPYC).", "r²SCAN+rVV10 single point of a molecule in the DFT code, with a search for lower electronic states (6 atoms): 49 s on 8 vCPUs (AMD EPYC).", "r²SCAN+rVV10 relaxation, with the learned potential PET-MAD choosing the steps, 7 runs (150 to 180 atoms): 463 to 1,208 s each on 32 vCPUs (AMD EPYC, Intel Xeon).", "anneals by molecular dynamics, and relaxations with a learned potential, and not DFT, 3 runs (150 to 180 atoms): 81 to 149 s each on one shared H100.", "r²SCAN+rVV10 relaxation, with the learned potential PET-MAD choosing the steps, 5 runs (144 to 174 atoms): 86 to 617 s each on 16 vCPUs (AMD EPYC, Intel Xeon).", "r²SCAN+rVV10 single point, with a search for lower electronic states, 2 runs (144 to 174 atoms): 881 to 1,028 s each on 16 vCPUs (AMD EPYC).", "r²SCAN+rVV10 single point, with a search for lower electronic states, 4 runs (150 to 180 atoms): 356 to 1,184 s each on 32 vCPUs (AMD EPYC, Intel Xeon).", "rev-vdW-DF2 single point, with a search for lower electronic states, 4 runs (144 to 174 atoms): 442 to 2,533 s each on 16 vCPUs (AMD EPYC, Intel Xeon).", "optB88-vdW single point, with a search for lower electronic states, 4 runs (144 to 174 atoms): 422 to 1,658 s each on 16 vCPUs (AMD EPYC, Intel Xeon).", "rev-vdW-DF2 single point of a molecule in the DFT code, with a search for lower electronic states (6 atoms): 35 s on 8 vCPUs (AMD EPYC).", "optB88-vdW single point of a molecule in the DFT code, with a search for lower electronic states (6 atoms): 52 s on 8 vCPUs (AMD EPYC).", "rev-vdW-DF2 single point, with a search for lower electronic states, 2 runs (150 to 180 atoms): 231 to 270 s each on 32 vCPUs (AMD EPYC).", "optB88-vdW single point, with a search for lower electronic states, 2 runs (150 to 180 atoms): 558 to 748 s each on 32 vCPUs (Intel Xeon).", "r²SCAN+rVV10 search for a saddle in the DFT code, with the learned potential PET-MAD choosing the steps, 2 runs (150 atoms): 1,743 to 3,302 s each on 32 vCPUs (AMD EPYC, Intel Xeon)."]}